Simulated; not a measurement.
{"formula": "ZnFeO(BO3)", "space_group": "Pmc2_1", "property": "magnetic ground state among collinear orders", "method": {"name": "r²SCAN+U (U = 2.5 eV on Fe)", "program": "dft", "known_error": "On oxides and halides with a U in our tests, it told rightly whether a magnet has a net moment or is an antiferromagnet in 158 of 184, missed measured ordered moments by 0.3 μB on average, and gave an order to 10 of 11 that really have none. Its competing phases and elements may have used any of our builds. Put on one zero, their energies agreed within 0.13 meV per atom in nine of ten, but about one magnetic run in fifty ended in another state."}, "notes": ["The moments are spins alone, and a site's is that within a sphere whose radius is about 0.4 of its atom's shortest bond.", "A label such as Fe1 counts that element's sites, in the structure's order.", "In our tests on oxides, the gap in r²SCAN with a U missed measured ones by 0.5 eV on average, and was about as often too wide as too narrow."], "caution": "Some of these results are doubtful; see the notes after them.", "values": {"magnetic_order": "antiferromagnetic", "kind_of_order_is_decided_in_this_method": true, "net_moment_μB_per_formula_unit": 0.0, "site_moments_μB": {"Fe1": [3.93, -3.93], "Fe2": [3.9, -3.9], "O5": [0.06, -0.06], "O7": [0.05, -0.05], "O8": [0.08, -0.08]}, "list_of_orders": [{"order": "the ground state's order (spins opposed in all of the Fe1–Fe1 pairs at 3.13 Å, all of the Fe1–Fe2 pairs at 3.56 Å, none of the Fe2–Fe2 pairs at 4.75 Å and none of the Fe1–Fe1 pairs at 5.70 Å)", "energy_meV_per_magnetic_atom": -71}, {"order": "spins opposed in all of the Fe1–Fe1 pairs at 3.13 Å, all of the Fe1–Fe2 pairs at 3.56 Å, all of the Fe2–Fe2 pairs at 4.75 Å and all of the Fe1–Fe1 pairs at 5.70 Å", "energy_meV_per_magnetic_atom": -70}, {"order": "spins opposed in all of the Fe1–Fe1 pairs at 3.13 Å, all of the Fe1–Fe2 pairs at 3.56 Å, none of the Fe2–Fe2 pairs at 4.75 Å and all of the Fe1–Fe1 pairs at 5.70 Å", "energy_meV_per_magnetic_atom": -68}, {"order": "parallel spins", "energy_meV_per_magnetic_atom": 0}]}, "structure": {"cell": {"a": 3.133, "b": 9.369, "c": 9.255}, "sites": [["Zn", "2a", 0, 0.0572, 0], ["Zn", "2a", 0, 0.316, 0.484], ["Fe", "2b", 0.5, 0.1767, 0.717], ["Fe", "2b", 0.5, 0.4448, 0.2049], ["B", "2a", 0, 0.3733, 0.9355], ["B", "2b", 0.5, 0.1301, 0.2621], ["O", "2a", 0, 0.1324, 0.6008], ["O", "2a", 0, 0.2437, 0.8686], ["O", "2a", 0, 0.3841, 0.0845], ["O", "2a", 0, 0.4995, 0.8561], ["O", "2b", 0.5, 0.0036, 0.3414], ["O", "2b", 0.5, 0.1272, 0.1164], ["O", "2b", 0.5, 0.2619, 0.3333], ["O", "2b", 0.5, 0.3692, 0.6265]], "relaxed_in": "r²SCAN+U (U = 2.5 eV on Fe)", "starting_structure": "a calculated one from the Alexandria database"}, "ground_state": {"method": "r²SCAN+U", "program": "dft", "energy_above_hull_meV_per_atom": 43}, "notes_on_the_results": {"notes": ["By their coarse meshes of k-points, the list's energies can be several meV off.", "Spins are opposed in all of the Fe1–Fe1 pairs at 3.13 Å and in all of the Fe2–Fe2 pairs at 3.13 Å.", "This is the lowest state found from 19 collinear starts. The list's distances and energies, per Fe, are from rougher runs with fewer k-points, on the structure relaxed from parallel spins. With the two compared states relaxed and with the full k-points, this state lies 77 meV per Fe below parallel spins. The list leaves out further states, from −68 up."]}}